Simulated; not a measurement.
{"fragment": "Ir(C2H4)2Cp", "formula": "IrC9H13", "covered_by": "O*, 8 in the cell, or 5.0 a nm²", "abbreviations": {"Cp": "cyclopentadienyl, C5H5"}, "face": "Ir(111)", "about": "Part of a network of reactions for the thermal atomic layer deposition of Ir on itself. The slab was cut from the crystal at rev-vdW-DF2's lattice (a = 3.859 Å), and is 11.1 Å thick, with its lowest 67% of atoms held. In rev-vdW-DF2's tests of this slab with Cl, CO and an adatom, a finer k-mesh than the energies' moved an energy of adsorption by up to 0.02 eV (1.0%), a wider cell (where the site was the same) by 0.05 eV (2.3%), and more held layers by 0.06 eV (2.9%), where the percentages are of those energies' mean size.", "method": "Plane-wave PAW DFT in our DFT code. rev-vdW-DF2 made the structures and vibrations, from starts that learned potentials proposed, and r²SCAN+rVV10, optB88-vdW and RPBE are single points on those structures. optB88-vdW is close kin to rev-vdW-DF2, so their agreement shows little. RPBE has no dispersion, so it binds large fragments too weakly, to the slab and to each other. A star marks what is adsorbed. Energies are electronic, with no zero-point energy unless they say so. PET-MAD ran with D3 dispersion. The slab is Ir150, with its lowest 100 atoms held, in a cell of 1.61 nm² by 32.5 Å, with a dipole correction. Its k-mesh is 2×2 shifted for structures and 3×3 shifted for energies, which are extrapolated from a Gaussian smearing of 0.2 eV. Each energy had a search for lower electronic states. rev-vdW-DF2's also tested for a magnet, and the other methods have spin only where it found one. In a bond or a structure the slab's atoms are marked (s) and the layer's (l), and z is from the slab's highest atom under the layer alone. Atoms count as bonded within 1.22 times the sum of their covalent radii plus 0.1 Å, and hollows of different stacking aren't told apart. Wavenumbers are with the slab held still, so by the reduced mass the stretch of a bond to one of its atoms is too low, by up to about half where that atom is much the lighter. The layer is held still too, so the stretch of a heavy atom's bond to one of its light atoms can be several times too low. The layer's copies are spectators, and whatever the equation names is added to them. Every structure has that same count, which stay whole on the slab but are arranged anew, and its energy is taken against the layer alone, as its own search arranged it, which needn't be the lowest way. What is added can squeeze the spectators into the rest of a small cell, which can cost more than on a wide face at this coverage. Only a metal atom that is added, bare or in a complex, may bond to spectators, and not if one of its ligands is their like. Any other bond to one counts as another species, and so as another step. Whether such a layer would form, or last at a process's temperature, isn't tested here.", "the_layer_alone_in_rev-vdW-DF2": {"copies_by_their_bonds": {"O to 3 Ir": 8}}, "known_errors": ["Against 9 binding energies of H, O and small molecules on Ru, Rh and Ir, derived from measurements, the mean absolute error was 0.33 eV (29% of the mean size) in rev-vdW-DF2, 0.49 (43%) in r²SCAN+rVV10, 0.33 (29%) in optB88-vdW and 0.29 (25%) in RPBE. In rev-vdW-DF2, all of them were too strong. RPBE's error is mostly that of NH₃ and two alkanes, which it binds too weakly or not at all. In rev-vdW-DF2, 7 differences between them of over 0.2 eV (0.61 on average) were 25% off, and 100% had the right sign. So rev-vdW-DF2 missed our pass mark (0.2 eV and 25%, with differences under 50% off and 85% right in sign). Trends between faces are barely tested. No measured case had a halogen, a precursor or a large ligand, or was on Mo or a compound.", "In all 26 whole reactions that were checked against tabulated enthalpies (of metal halides, carbonyls and RuO₄), all four methods put the way from the gaseous precursor to the film too far uphill, by a mean 1.6 to 1.9 eV a molecule (47% to 57% of the mean size). Their spread doesn't show this error, and how it's shared among the steps is unknown.", "That check is of clean faces. Among spectators only two values were checked, water's binding among O on Ru and CO's barrier to burning among O on Rh (with 0.44 of a layer, against the measured 0.5), and the mean absolute error was 0.18 eV (20% of the mean size) in rev-vdW-DF2, 0.33 (37%) in r²SCAN+rVV10, 0.18 (21%) in optB88-vdW and 0.27 (30%) in RPBE. These are too few for a pass.", "A lower arrangement may exist. A fragment that is no step's reactant has seldom had such a start.", "Of 161 random states and tops on covered faces, a search twice as long from another seed found one lower by over 0.1 eV for 29 (18%), by 1.12 eV at most, and only a higher one for 25. It found one for 1 of the 2 that had none.", "In 14 random cases with no spin in the narrower cells, VASP's r²SCAN+rVV10 gave the saddles' heights over their two ends within 0.008 eV of this program's on average (1.0% of their mean size), and 0.04 eV at worst."], "search": "The learned potential PET-MAD relaxed 56 starts, and then 48 changes to the lowest. The starts brought the free molecule down onto the layer or into a hole in it, or took its poses from the clean face, so a lower form may lie behind a barrier. Another learned potential relaxed the lowest again. DFT relaxed 5 of the proposed structures.", "reaction": "Ir(C2H4)2Cp(g) → Ir(C2H4)2(Cp)*", "its_energy_eV": {"covered": {"rev-vdW-DF2": -1.09, "r²SCAN+rVV10": -1.39, "optB88-vdW": -1.2, "RPBE": 0.26, "range": "1.65 eV, 168% of their mean size (0.30 eV without RPBE)", "signs": "differ, but only by RPBE's"}, "clean": {"rev-vdW-DF2": -1.07, "r²SCAN+rVV10": -1.4, "optB88-vdW": -1.12, "RPBE": 0.33}}, "rise_from_the_clean_face_eV": {"rev-vdW-DF2": -0.02, "r²SCAN+rVV10": 0.01, "optB88-vdW": -0.08, "RPBE": -0.07, "range": "0.09 eV, of values near zero (0.09 eV without RPBE)", "signs": "too near zero to tell"}, "in_rev-vdW-DF2": {"bonded": "C to 1 Ir", "bonded_on_the_clean_face": "C to 1 Ir", "bonds_to_the_slab_Å": {"C14–Ir(s)": [2.28]}, "own_bonds_Å": {"Ir1–C2": 2.13, "Ir1–C5": 2.13, "C2–C5": 1.43, "Ir1–C8": 2.15, "Ir1–C11": 2.12, "C8–C11": 1.42, "Ir1–C14": 2.37, "Ir1–C16": 2.24, "C14–C16": 1.48, "Ir1–C18": 2.3, "C16–C18": 1.42, "Ir1–C20": 2.27, "C18–C20": 1.43, "Ir1–C22": 2.19, "C14–C22": 1.48, "C20–C22": 1.43}, "bader_charge_e": 0.42, "bader_charges_e": {"Ir1": 0.57, "C2": -0.08, "C5": -0.1, "C8": -0.08, "C11": -0.09, "C14": -0.15, "C16": -0.11, "C18": -0.07, "C20": -0.06, "C22": -0.11}, "work_function_eV": {"the_layer_alone": 6.11, "with_it": 4.73}, "wavenumbers_cm-1": "16 31 38 53 59 86 110 140 149 181 201 236 296 326 352 422 435 507 524 553 575 731 749 757 800 806 811 824 826 848 895 903 907 911 958 963 968 978 985 995 1042 1043 1078 1176 1180 1185 1187 1218 1262 1334 1381 1402 1425 1426 1475 1484 2936 3003 3012 3023 3024 3076 3082 3103 3106 3129 3134 3143 3153", "to_the_nearest_spectators_Å": ["H17–O(l) 2.52", "H23–O(l) 2.57", "C20–O(l) 3.17"], "structure_Å": "Ir1 0.00 0.00 4.61; C2 -1.18 -0.10 6.39; H3 -0.59 0.07 7.29; H4 -1.78 -1.01 6.42; C5 -1.59 1.01 5.60; H6 -1.34 2.02 5.91; H7 -2.52 0.94 5.02; C8 1.74 -0.04 5.87; H9 1.55 -0.50 6.84; H10 2.59 -0.45 5.33; C11 1.33 1.31 5.63; H12 1.89 1.91 4.91; H13 0.85 1.88 6.43; C14 -0.04 0.15 2.25; H15 -0.03 1.25 2.28; C16 -1.20 -0.56 2.81; H17 -2.24 -0.24 2.70; C18 -0.78 -1.79 3.39; H19 -1.43 -2.57 3.77; C20 0.65 -1.80 3.40; H21 1.28 -2.61 3.77; C22 1.11 -0.58 2.82; H23 2.15 -0.31 2.67; Ir(s) -0.01 0.15 -0.03; O(l) -2.75 1.76 1.24; O(l) 2.75 1.74 1.25; O(l) 2.69 -2.90 1.24"}, "run_times": ["a search for a fragment's layers with the learned potential PET-MAD (179 atoms): 2,130 s on 16 vCPUs (AMD EPYC).", "anneals by molecular dynamics, and relaxations with a learned potential, and not DFT (158 atoms): 141 s on one shared H100.", "relaxations with a learned potential, and not DFT, 2 runs (158 to 181 atoms): 1 to 3 s each on one shared H100.", "rev-vdW-DF2 relaxation of a slab in our DFT code, 9 runs (158 to 181 atoms): 162 to 4,205 s each on 16 vCPUs (AMD EPYC, Intel Xeon).", "a run of our DFT code that needed more memory, 3 runs (158 to 181 atoms): 204 to 370 s each on 16 vCPUs (AMD EPYC, Intel Xeon).", "rev-vdW-DF2 single point on a slab in our DFT code, with a search for lower electronic states, 3 runs (158 to 181 atoms): 683 to 1,533 s each on 32 vCPUs (AMD EPYC, Intel Xeon).", "a search for a fragment's poses with the learned potential PET-MAD (173 atoms): 1,392 s on 16 vCPUs (AMD EPYC).", "a search for a fragment's poses among spectators with the learned potential PET-MAD (181 atoms): 775 s on 16 vCPUs (Intel Xeon).", "r²SCAN+rVV10 single point on a slab in our DFT code, with a search for lower electronic states, 2 runs (158 to 181 atoms): 733 to 913 s each on 16 vCPUs (AMD EPYC).", "optB88-vdW single point on a slab in our DFT code, with a search for lower electronic states, 2 runs (158 to 181 atoms): 217 to 617 s each on 16 vCPUs (AMD EPYC, Intel Xeon).", "RPBE single point on a slab in our DFT code, with a search for lower electronic states, 2 runs (158 to 181 atoms): 166 to 240 s each on 16 vCPUs (AMD EPYC, Intel Xeon).", "rev-vdW-DF2 single point on a slab in our DFT code, with a search for lower electronic states (158 atoms): 92 s on 16 vCPUs (AMD EPYC).", "rev-vdW-DF2 force constants of an adsorbate by finite differences in our DFT code, 4 runs (181 atoms): 2,988 to 5,001 s each on 16 vCPUs (AMD EPYC, Intel Xeon)."]}